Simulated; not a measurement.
{"formula": "Bi2WO6", "space_group": "P4_2/mnm", "property": "band gap under pressure", "method": {"name": "r²SCAN, from cells of slightly less and more volume with the shape and atoms relaxed, at 0 K", "program": "dft", "known_error": "In our tests of r²SCAN on nine mostly stiff crystals without moments, the gap's dE/d ln V was on average 1.0 eV from the measured one and its dE/dP 7 meV per GPa, though a soft crystal's error per GPa can be many times that."}, "notes": ["The slopes leave out spin–orbit coupling, which can change them.", "The remaining notes are on the crystal's structure and ground state.", "The gap in r²SCAN is typically 20 to 30% too narrow, by our tests.", "With spin–orbit coupling a gap in r²SCAN is usually too narrow, so it needn't be nearer the real one than the gap without."], "caution": "Some of these results are doubtful; see the notes after them.", "structure": {"cell": {"a": 5.035, "c": 10.352}, "sites": [["Bi", "4e", 0, 0, 0.3363], ["W", "2a", 0, 0, 0], ["O", "4f", 0.2751, 0.2751, 0], ["O", "8j", 0.3189, 0.3189, 0.363]], "relaxed_in": "r²SCAN", "starting_structure": "a calculated one from the Alexandria database"}, "values": {"gap_slope_with_pressure_meV_per_GPa": -25.5, "gap_slope_with_log_volume_eV": 3.86, "least_direct_gap_slope_with_log_volume_eV": 3.08, "hydrostatic_bulk_modulus_GPa": 152}, "ground_state": {"method": "r²SCAN", "program": "dft", "energy_above_hull_meV_per_atom": 128, "band_gap_eV": 1.77, "band_gap_with_spin_orbit_eV": 1.45, "magnetic_order": "none"}, "notes_on_the_results": {"notes": ["With 2% less and more volume (steps of 0.02 in ln V), and the shape and atoms relaxed, the pressure changes by +3.18 and −2.89 GPa, which is a bulk modulus of 152 GPa. Each 1% of volume changes a by 0.39% and c by 0.22%.", "The r²SCAN gap changes by −78 meV when squeezed and by +76 meV when stretched, so dE/d ln V is 3.86 eV and dE/dP is −25.5 meV per GPa.", "The least direct gap changes by −63 meV when squeezed and by +60 meV when stretched, so its dE/d ln V is 3.08 eV and its dE/dP is −20.4 meV per GPa.", "A small strain leads to a lower energy, so the structure may be unstable, and these results are for it with its symmetry kept.", "The remaining notes are on the crystal's structure and ground state.", "The crystal lies 128 meV per atom above another structure of this formula, a measured one (COD 2108252) in space group Pca2_1."]}, "run_times": {"this_property": ["r²SCAN relaxation in a fixed cell, 7 runs (18 atoms, 144 k-points): from 9 s (2 steps) to 20 s (6 steps) on 16 vCPUs (AMD EPYC), summing to 92 s.", "r²SCAN single point with band energies, 3 runs (18 atoms, 75 k-points, bands at 15 k-points): 16 s each on 4 vCPUs (AMD EPYC), summing to 48 s.", "Together these used 28 vCPU-minutes."]}}